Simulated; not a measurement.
{"material": "amorphous SiO₂/largely crystalline HfO₂ with an oxide layer of 50% Al and 50% Na", "family": "dipole layers between amorphous silica and largely crystalline hafnia", "design": {"dopant": "Na", "codopant": "Al", "share": 50}, "added_cations_1e14_per_cm2": {"Al": 3.63, "Na": 3.63}, "method": "Learned potentials made this structure. NEP89 quenched the two films, and PET-MAD relaxed them, and then, with every mass set to 25 u, melted the middle of the stack at 5000 K, held it at 3200 K for 4.5 ps, cooled it to 1400 K in 9 ps and then to 100 K, and relaxed it. r²SCAN at 500 eV (PAW, Γ point, dipole correction) then relaxed it for up to 12 steps, towards 0.12 eV/Å. Atoms tagged 0 stayed where the potentials put them, and those tagged 2 moved as one body. The undoped stacks' and crystalline oxides' values were calculated beforehand in the DFT code, with the same PAW files. A threshold shift is the vacuum step of a blank, which is the same stack with a layer of HfO₂, less this stack's.", "check_against_measurements": "This method missed its check: for six elements, differences between mean shifts were 0.32 V off, where 0.25 was allowed and predicting no change gives 0.44. That supports a large change's direction, and not its size. The other quantities are unchecked. Measured with Al alone, in other stacks: +40 mV for each 10¹⁴/cm² (Suarez-Segovia et al., IEEE Electron Device Letters), and +0.12 V for 0.56 nm of its oxide (Zheng et al., IEEE Transactions on Electron Devices, 2022). No measured shift was compared for Na.", "limits": "There is no silicon channel, gate metal or fixed charge, and the layer was put at the interface by hand. The potentials have no explicit long-range electrostatics. PET-MAD's energies favour large dipoles more than r²SCAN's do, so it probably exaggerates differences between layers. The slab's free faces can set its gap. The melt's height is fixed by an assumed volume for each oxide, which the added thickness mostly repeats.", "note": "This is one small glass. Its step scatters from glass to glass by 0.6 to 1.2 V, depending on the layer, so only the mean of many is a prediction. A state's shares are as the DFT code divides it among the atoms, and another division would give other shares.", "zero_of_the_shifts": "The blank only adds HfO₂ to HfO₂, which should shift nothing, yet its vacuum step lies 0.26 ± 0.05 V from that of the stack with no layer, for an unknown cause. So the zero of these shifts is unsure by about that much, and those from the blank were mostly more negative than the measured ones.", "threshold_shift_of_all_cells_V": {"mean": -0.811, "standard_error": 0.077, "cells": 125, "mean_from_the_stack_with_no_layer": -0.545}, "r2SCAN": {"vacuum_step_hafnia_less_silica_eV": -0.06, "slab_gap_eV": 4.053, "highest_filled_state_shares": {"O": 0.95, "Si": 0.0, "Hf": 0.05, "Al": 0.0, "Na": 0.0}, "lowest_empty_state_shares": {"O": 0.65, "Si": 0.13, "Hf": 0.07, "Al": 0.02, "Na": 0.13}, "threshold_shift_V": -1.305, "largest_force_left_eV_per_angstrom": 0.072, "dopants": {"Al": {"effective_coordination_number": 3.94, "oxygen_bond_angstrom": 1.748, "share_of_its_oxygens_on_Si": 0.57, "share_of_its_oxygens_on_Hf": 0.43}, "Na": {"effective_coordination_number": 3.82, "oxygen_bond_angstrom": 2.436, "share_of_its_oxygens_on_Si": 0.67, "share_of_its_oxygens_on_Hf": 0.27}}, "Si_O_Si_bridges": 40, "oxygens_on_one_Si": 16, "O_O_bonds": 0}, "structure_from_the_learned_potentials": {"cell_angstrom": [10.5, 10.5, 29.0], "elements": "O O O O O Si Si O Si Si Si Si O O O O O O Si O O O Si O Si Si O Si Si O O O O O O Si O O O O Si O O O O Si Si Si O O O Si Si Si O O O O O O O Si O O O Si O O Si Si O O Hf O O O Hf Hf O O O O Hf O O Hf O O Hf O Hf O O O Hf O O O O O Hf Hf O O O O O O O Hf O O O O O O O Hf Hf Hf Hf O O O O O Hf O O Hf Hf O O Hf Hf O O Hf Hf O Hf Hf O O Al O Al Al O O O Al Na O O Na O Na Na O", "tags": "0001110111010010110000111011001110100011000101001010110000100111100011111221121121211121112222111222211222222112111211222111222222121121121112211111111111111111", "positions_angstrom": [[0.65, 7.372, 8.928], [7.923, 1.244, 9.156], [8.606, 9.774, 6.143], [1.567, 3.959, 13.7], [4.982, 10.158, 12.778], [7.983, 6.763, 10.271], [7.054, 9.508, 6.586], [6.838, 7.118, 11.346], [8.233, 2.808, 9.526], [5.513, 6.349, 11.794], [3.577, 5.791, 7.518], [6.091, 1.659, 15.718], [9.646, 9.429, 8.451], [1.666, 3.479, 5.591], [9.073, 7.934, 10.454], [0.365, 2.667, 7.689], [0.49, 5.296, 11.66], [2.917, 4.614, 11.556], [6.63, 6.561, 7.321], [2.725, 1.775, 7.213], [2.504, 6.864, 6.919], [7.392, 6.573, 8.766], [2.455, 3.803, 18.082], [0.989, 1.191, 11.892], [5.606, 3.397, 11.216], [6.426, 0.661, 8.894], [5.639, 0.366, 10.248], [9.641, 4.37, 11.494], [10.016, 9.482, 6.883], [9.395, 3.806, 5.819], [9.582, 3.119, 10.404], [8.583, 5.373, 10.797], [6.957, 0.552, 14.999], [0.58, 0.2, 6.7], [4.818, 2.147, 11.924], [1.262, 1.297, 7.703], [8.175, 3.65, 8.132], [7.003, 2.709, 5.892], [7.054, 3.048, 10.649], [4.521, 6.387, 10.503], [0.353, 3.848, 6.543], [1.536, 0.612, 9.131], [5.041, 6.431, 7.61], [1.502, 2.5, 18.184], [3.737, 4.37, 6.772], [3.356, 6.844, 14.582], [5.783, 1.675, 6.202], [3.136, 2.977, 6.207], [9.353, 3.816, 12.988], [4.432, 2.27, 5.474], [3.176, 0.033, 11.03], [7.929, 3.869, 6.545], [3.704, 5.019, 10.224], [1.562, 0.303, 10.74], [6.676, 9.743, 8.159], [6.801, 7.912, 6.416], [5.627, 1.62, 7.836], [6.175, 0.134, 5.76], [4.685, 7.292, 12.781], [0.434, 5.36, 7.159], [0.163, 8.031, 6.466], [10.312, 8.556, 9.645], [0.836, 9.279, 10.693], [5.727, 4.75, 12.16], [5.958, 8.915, 16.531], [0.928, 6.899, 7.372], [2.892, 5.455, 8.95], [7.207, 5.324, 6.434], [4.658, 0.544, 11.511], [1.8, 5.109, 12.617], [4.71, 3.805, 9.915], [10.385, 5.371, 15.375], [10.183, 2.249, 17.304], [1.499, 0.162, 21.513], [10.244, 8.268, 23.523], [6.723, 6.708, 19.873], [6.637, 7.839, 18.143], [3.247, 1.579, 21.996], [2.249, 8.696, 18.584], [8.994, 3.822, 18.15], [6.748, 0.209, 23.468], [8.468, 1.322, 17.736], [10.245, 6.827, 21.999], [5.151, 9.118, 18.967], [3.205, 1.162, 19.908], [8.44, 5.466, 19.317], [4.995, 7.942, 21.709], [10.304, 1.433, 19.79], [1.564, 0.241, 19.078], [8.121, 9.198, 18.402], [4.996, 9.415, 23.098], [8.507, 5.414, 21.513], [3.246, 0.21, 23.469], [8.493, 7.94, 21.711], [4.825, 4.071, 15.822], [6.878, 3.097, 15.931], [4.434, 5.643, 14.729], [6.742, 8.268, 23.526], [4.996, 2.693, 21.706], [6.747, 5.458, 23.468], [4.996, 4.165, 23.096], [1.454, 6.974, 19.278], [8.893, 8.969, 15.756], [10.249, 5.459, 23.473], [3.246, 5.46, 23.471], [3.247, 8.27, 23.524], [8.507, 0.162, 21.513], [1.498, 5.412, 21.514], [10.248, 0.208, 23.471], [9.937, 9.017, 17.39], [10.101, 6.547, 19.908], [8.496, 2.691, 21.711], [3.289, 6.557, 19.923], [0.479, 0.267, 17.25], [0.351, 7.295, 17.437], [1.495, 7.94, 21.712], [4.823, 6.84, 17.826], [3.896, 8.641, 17.182], [3.244, 6.83, 21.998], [6.744, 6.829, 21.999], [1.496, 9.415, 23.098], [2.468, 6.864, 15.966], [3.551, 3.912, 19.23], [1.508, 5.196, 18.053], [5.001, 0.166, 21.513], [10.248, 3.018, 23.52], [8.496, 9.414, 23.098], [6.744, 3.019, 23.522], [1.499, 2.69, 21.709], [1.498, 4.164, 23.098], [8.69, 0.273, 19.507], [3.248, 3.018, 23.522], [6.788, 1.354, 19.744], [4.952, 5.358, 19.359], [6.745, 1.581, 21.997], [10.396, 9.45, 19.412], [3.03, 3.845, 16.565], [8.499, 4.164, 23.098], [4.887, 0.522, 19.077], [6.836, 4.184, 19.67], [7.076, 2.914, 18.123], [10.247, 1.577, 21.996], [4.997, 5.415, 21.512], [5.583, 4.349, 17.615], [7.255, 9.385, 15.373], [10.249, 2.51, 15.386], [10.433, 3.93, 14.415], [5.275, 8.698, 13.648], [8.018, 6.482, 17.634], [3.94, 8.388, 14.863], [6.883, 8.342, 14.064], [1.028, 6.007, 16.476], [8.455, 6.679, 15.183], [4.742, 2.208, 14.978], [5.743, 1.415, 17.35], [9.562, 1.368, 13.046], [2.271, 6.524, 13.328], [2.72, 1.976, 13.609], [2.868, 8.066, 11.345], [3.476, 0.054, 17.58]]}, "structure_after_r2SCAN": {"cell_angstrom": [10.5, 10.5, 29.0], "elements": "O O O O O Si Si O Si Si Si Si O O O O O O Si O O O Si O Si Si O Si Si O O O O O O Si O O O O Si O O O O Si Si Si O O O Si Si Si O O O O O O O Si O O O Si O O Si Si O O Hf O O O Hf Hf O O O O Hf O O Hf O O Hf O Hf O O O Hf O O O O O Hf Hf O O O O O O O Hf O O O O O O O Hf Hf Hf Hf O O O O O Hf O O Hf Hf O O Hf Hf O O Hf Hf O Hf Hf O O Al O Al Al O O O Al Na O O Na O Na Na O", "tags": "0001110111010010110000111011001110100011000101001010110000100111100011111221121121211121112222111222211222222112111211222111222222121121121112211111111111111111", "positions_angstrom": [[0.65, 7.372, 8.928], [7.923, 1.244, 9.156], [8.606, 9.774, 6.143], [1.414, 4.012, 13.727], [4.943, 10.073, 12.736], [7.955, 6.764, 10.282], [7.054, 9.508, 6.586], [6.821, 7.137, 11.36], [8.203, 2.81, 9.527], [5.491, 6.349, 11.781], [3.577, 5.791, 7.518], [5.725, 1.711, 15.783], [9.646, 9.429, 8.451], [1.666, 3.479, 5.591], [9.07, 7.913, 10.449], [0.365, 2.667, 7.689], [0.404, 5.296, 11.634], [2.852, 4.735, 11.613], [6.63, 6.561, 7.321], [2.725, 1.775, 7.213], [2.504, 6.864, 6.919], [7.392, 6.573, 8.766], [2.091, 3.89, 18.162], [0.925, 1.208, 11.884], [5.566, 3.382, 11.24], [6.426, 0.661, 8.894], [5.615, 0.373, 10.236], [9.567, 4.363, 11.497], [10.016, 9.482, 6.883], [9.395, 3.806, 5.819], [9.542, 3.118, 10.404], [8.511, 5.354, 10.787], [6.568, 0.587, 15.062], [0.58, 0.2, 6.7], [4.849, 2.111, 11.981], [1.262, 1.297, 7.703], [8.175, 3.65, 8.132], [7.003, 2.709, 5.892], [6.987, 3.062, 10.592], [4.568, 6.344, 10.442], [0.353, 3.848, 6.543], [1.536, 0.612, 9.131], [5.041, 6.431, 7.61], [1.121, 2.604, 18.277], [3.737, 4.37, 6.772], [3.038, 6.897, 14.686], [5.783, 1.675, 6.202], [3.136, 2.977, 6.207], [9.259, 3.818, 12.984], [4.432, 2.27, 5.474], [3.141, 0.089, 11.044], [7.929, 3.869, 6.545], [3.66, 5.022, 10.257], [1.53, 0.321, 10.744], [6.676, 9.743, 8.159], [6.801, 7.912, 6.416], [5.627, 1.62, 7.836], [6.175, 0.134, 5.76], [4.6, 7.255, 12.723], [0.434, 5.36, 7.159], [0.163, 8.031, 6.466], [10.304, 8.551, 9.649], [0.822, 9.289, 10.688], [5.704, 4.746, 12.16], [5.61, 8.982, 16.605], [0.928, 6.899, 7.372], [2.892, 5.455, 8.95], [7.207, 5.324, 6.434], [4.645, 0.527, 11.52], [1.675, 5.162, 12.644], [4.583, 3.735, 9.987], [10.154, 5.435, 15.397], [9.828, 2.323, 17.364], [1.122, 0.243, 21.582], [9.866, 8.348, 23.592], [6.368, 6.79, 19.937], [6.293, 7.902, 18.21], [2.869, 1.66, 22.065], [1.878, 8.804, 18.678], [8.641, 3.9, 18.206], [6.371, 0.29, 23.536], [8.113, 1.395, 17.794], [9.867, 6.908, 22.068], [4.786, 9.198, 19.031], [2.836, 1.244, 19.974], [8.084, 5.536, 19.39], [4.618, 8.023, 21.778], [9.922, 1.515, 19.857], [1.181, 0.337, 19.193], [7.754, 9.27, 18.49], [4.619, 9.496, 23.167], [8.13, 5.494, 21.582], [2.868, 0.291, 23.538], [8.115, 8.02, 21.78], [4.464, 4.12, 15.902], [6.518, 3.147, 15.99], [4.115, 5.7, 14.798], [6.365, 8.349, 23.594], [4.618, 2.774, 21.775], [6.37, 5.539, 23.537], [4.619, 4.246, 23.165], [1.088, 7.072, 19.364], [8.582, 9.107, 15.862], [9.871, 5.54, 23.542], [2.869, 5.541, 23.54], [2.869, 8.35, 23.592], [8.13, 0.243, 21.582], [1.121, 5.493, 21.583], [9.871, 0.288, 23.54], [9.597, 9.102, 17.501], [9.729, 6.626, 19.969], [8.119, 2.772, 21.78], [2.917, 6.636, 19.985], [0.127, 0.353, 17.35], [0.015, 7.379, 17.494], [1.118, 8.021, 21.781], [4.476, 6.914, 17.903], [3.557, 8.738, 17.289], [2.867, 6.911, 22.067], [6.366, 6.91, 22.068], [1.119, 9.496, 23.167], [2.149, 6.977, 16.05], [3.196, 3.995, 19.3], [1.161, 5.287, 18.134], [4.623, 0.247, 21.582], [9.87, 3.099, 23.589], [8.119, 9.495, 23.167], [6.367, 3.1, 23.591], [1.121, 2.771, 21.778], [1.121, 4.245, 23.167], [8.301, 0.357, 19.578], [2.871, 3.099, 23.591], [6.415, 1.442, 19.807], [4.588, 5.442, 19.428], [6.368, 1.662, 22.066], [10.015, 9.536, 19.507], [2.667, 3.926, 16.642], [8.122, 4.245, 23.166], [4.523, 0.604, 19.151], [6.477, 4.262, 19.731], [6.721, 2.994, 18.183], [9.87, 1.658, 22.065], [4.62, 5.496, 21.581], [5.218, 4.415, 17.681], [6.93, 9.444, 15.476], [9.997, 2.585, 15.435], [10.271, 3.99, 14.458], [5.076, 8.628, 13.679], [7.67, 6.553, 17.693], [3.667, 8.414, 14.809], [6.648, 8.295, 14.227], [0.716, 6.094, 16.561], [8.191, 6.748, 15.305], [4.382, 2.263, 15.031], [5.384, 1.49, 17.414], [9.563, 1.4, 13.215], [2.052, 6.596, 13.363], [2.592, 2.013, 13.518], [2.844, 8.081, 11.394], [3.154, 0.138, 17.63]]}, "run_times": ["melt and quench of 2 cells with the learned potential PET-MAD, 64 runs (160 atoms): 2,497 to 6,176 s each on 4 vCPUs (AMD EPYC, Intel Xeon).", "r²SCAN relaxation, 125 runs (160 atoms): 102 to 936 s each on 16 vCPUs (AMD EPYC, Intel Xeon).", "HSE06 single point, 4 runs (160 atoms): 386 to 855 s each on 16 vCPUs (AMD EPYC, Intel Xeon)."]}